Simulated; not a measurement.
{"formula": "C5H4N2O3S2", "space_group": "P-1", "property": "Bader charges", "method": {"name": "r²SCAN+rVV10, with Bader's analysis of the density", "program": "our DFT code", "known_error": "In our tests on over 100 crystals, our DFT code's and VASP's mean charges of an element differed by 0.01 e in the median, and by about 0.3 e at most, in perchlorates, where our DFT code's match a calculation with all the electrons."}, "notes": ["Sites are numbered by element in the order of the structure's list, and are given only where an element's atoms differ by 0.05 e or more.", "A Bader charge is not an oxidation state: in a salt it's usually smaller, and in an alloy it also counts how the atoms share the space.", "Our own script averages the atoms' charges, and gives any maximum of the density on a bond between two like atoms of a non-metal or metalloid to those atoms.", "The remaining notes are on the crystal's structure and ground state.", "In a crystal of molecules, the gap in r²SCAN+rVV10 was typically 35 to 45% narrower than by G₀W₀ in our tests."], "structure": {"cell": {"a": 5.737, "b": 7.32, "c": 8.914, "alpha": 103.13, "beta": 101.35, "gamma": 104.05}, "sites": [["C", "2i", 0.0037, 0.2694, 0.1409], ["C", "2i", 0.014, 0.5382, 0.7662], ["C", "2i", 0.1105, 0.6548, 0.2567], ["C", "2i", 0.2286, 0.3403, 0.5817], ["C", "2i", 0.3239, 0.7435, 0.1962], ["H", "2i", 0.1733, 0.1336, -0.008], ["H", "2i", 0.2862, 0.3961, 0.0558], ["H", "2i", 0.3728, 0.0296, 0.3332], ["H", "2i", 0.4323, -0.0015, 0.7912], ["O", "2i", 0.1469, 0.8832, 0.8542], ["O", "2i", 0.3561, 0.2884, 0.4965], ["O", "2i", 0.4052, 0.6432, 0.1], ["N", "2i", 0.1692, 0.2665, 0.0572], ["N", "2i", 0.4235, 0.9395, 0.25], ["S", "2i", 0.0025, 0.8253, 0.3698], ["S", "2i", 0.2551, 0.5857, 0.6754]], "relaxed_in": "r²SCAN+rVV10", "starting_structure": "a measured one from the Crystallography Open Database"}, "values": {"mean_charges_e": {"C": 0.74, "H": 0.51, "O": -1.23, "N": -1.33, "S": 0.31}, "charges_of_unlike_sites_e": {"C1": 1.6, "C2": -0.15, "C3": -0.16, "C4": 0.82, "C5": 1.59, "H1": 0.5, "H2": 0.54, "H3": 0.48, "H4": 0.51, "O1": -1.25, "O2": -1.2, "O3": -1.23, "S1": 0.27, "S2": 0.35}, "mean_basin_volumes_Å3": {"C": 7.3, "H": 2.5, "O": 16.4, "N": 15.9, "S": 21.5}}, "ground_state": {"method": "r²SCAN+rVV10", "program": "our DFT code", "energy_above_hull_meV_per_atom": 160, "magnetic_order": "none"}, "notes_on_the_results": {"notes": ["The remaining notes are on the crystal's structure and ground state.", "Its volume ends 6% smaller than in the measured structure from which it began. The calculation leaves out thermal and zero-point expansion."]}, "run_times": {"this_property": ["Our DFT code, r²SCAN+rVV10 single point with Bader charges (32 atoms, 128 k-points): 19 s on 16 vCPUs (AMD EPYC)."]}}